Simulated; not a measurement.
{"formula": "BaVOF4", "space_group": "Fdd2", "property": "electronic permittivity and Born charges", "method": {"name": "HSE06 perturbation theory, with the ions held, on the structure from r²SCAN+U (U = 1 eV on V), in its magnetic order", "program": "dft", "known_error": "In our tests of HSE06 on 15 magnetic insulators, beside four in which it gave no value or didn't finish, the electronic permittivity was typically 6% from the measured one, and no crystal's mean error was much over 10%, except in two compounds of Eu, whose values were 20 and 51% too high."}, "notes": ["The indices and the reflectance, at normal incidence, hold well below the gap and above the vibrations, and the polarisability is by Clausius and Mossotti's relation. A single permittivity is a mean over directions, and the single index and the reflectance follow from the mean electronic permittivity. The principal indices are listed lowest first, and the birefringence is their spread.", "Tensors have x along a and y in the plane of a and b, and a Born tensor is that of the atom at its site's listed position, with a row for each direction of the field. An element's sites are numbered in the structure's order.", "The structure's stability wasn't tested in HSE06.", "The remaining notes are on the crystal's structure and ground state.", "A real form can lie above another if it is made at high pressure or temperature. DFT can also misrank two forms, as r²SCAN puts rutile above anatase, and hcp Co above bcc.", "In our tests on five chlorides and bromides, the gap in r²SCAN with a U was up to 1.5 eV too narrow. We have tested no fluoride, whose gap may be several eV too narrow.", "r²SCAN+U can choose the wrong magnetic order, or give one to a crystal that really has none.", "A U can give moments to a compound with one d electron that really has none, as it does the metal SrVO₃, and VO₂, whose ions really pair."], "caution": "The crystal's structure or ground state is in some doubt; see the notes after the results.", "structure": {"cell": {"a": 7.869, "b": 27.661, "c": 7.36}, "sites": [["Ba", "16b", 0.0088, 0.1955, 0], ["V", "16b", -0.002, 0.1729, 0.5045], ["O", "16b", 0.0897, 0.4536, 0.8195], ["F", "16b", 0.0172, 0.1186, 0.6775], ["F", "16b", 0.0888, 0.2811, 0.8347], ["F", "16b", 0.083, 0.1376, 0.3018], ["F", "16b", 0.0861, 0.0493, 0.9205]], "relaxed_in": "r²SCAN+U (U = 1 eV on V)", "starting_structure": "a measured one from the Crystallography Open Database"}, "values": {"electronic_permittivity": 2.55, "refractive_index": 1.6, "principal_refractive_indices": [1.591, 1.591, 1.613], "birefringence": 0.023, "reflectance_below_the_gap": 0.053, "electronic_polarisability_Å3_per_formula_unit": 8.16, "electronic_permittivity_tensor": [[2.6, 0, 0], [0, 2.53, 0], [0, 0, 2.53]], "born_charges_e": [{"site": "Ba", "mean": 2.75, "tensor": [[2.74, -0.09, -0.01], [0.04, 2.72, -0.08], [-0.04, -0.18, 2.79]]}, {"site": "V", "mean": 3.44, "tensor": [[3.47, 0.11, 0.23], [0.27, 3.4, 0.14], [0.24, 0.11, 3.46]]}, {"site": "O", "mean": -1.4, "tensor": [[-1.98, 0.55, 0.24], [0.56, -1.3, -0.19], [0.34, -0.2, -0.94]]}, {"site": "F1", "mean": -1.25, "tensor": [[-1.18, 0.14, -0.14], [0.19, -1.49, 0.55], [-0.17, 0.53, -1.09]]}, {"site": "F2", "mean": -1.2, "tensor": [[-0.82, 0.26, 0.26], [0.13, -1.3, -0.2], [0.15, -0.28, -1.47]]}, {"site": "F3", "mean": -1.17, "tensor": [[-0.83, 0.2, 0.15], [0.36, -1.21, -0.42], [0.27, -0.37, -1.46]]}, {"site": "F4", "mean": -1.17, "tensor": [[-1.4, -0.3, 0.29], [-0.17, -0.81, 0.17], [0.19, 0.18, -1.29]]}]}, "ground_state": {"method": "r²SCAN+U", "program": "dft", "energy_above_hull_meV_per_atom": 15, "magnetic_order": "ferromagnetic", "kind_of_order_is_decided_in_this_method": false}, "notes_on_the_results": {"notes": ["The remaining notes are on the crystal's structure and ground state.", "The crystal lies 15 meV per atom above another structure of this formula, one built by analogy with a form of BaTiOF₄, in space group Pca2_1.", "The magnetic order is undecided, since the lowest states are too close to rank with confidence."]}, "run_times": {"this_property": ["HSE06 single point (28 atoms, 15 k-points, spin-polarised): 4.7 min on 16 vCPUs (AMD EPYC).", "HSE06 DFPT permittivity and Born charges with their ground state (28 atoms, 15 k-points, further k-points of its own for the field's response, spin-polarised): 6.3 min on 32 vCPUs (AMD EPYC).", "Together these used 4.6 vCPU-hours."]}}